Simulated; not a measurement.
{"material": "amorphous Ta₂O₅", "defect": "Cl in place of O", "method": "These results are calculated by density functional theory, in the hybrid HSE06 unless a key names another functional. The film is modelled by 6 periodic cells, with no surface, which were chosen from 8 for a low energy and a wide gap. First the learned potential PET-MAD-S 1.6 quenched them from the melt at about 70 K/ps, with springs to keep hot anions from pairing. r²SCAN then aged each by keeping whichever of over 100 local disturbances lowered it, and r²SCAN+rVV10 relaxed it to zero stress. Plain r²SCAN then relaxed its atoms once more. Each site is a random O atom of a cell. The film only relaxes about the defect, and isn't melted or annealed with it, so an impurity that was there during growth may be bonded otherwise. Our plane-wave PAW DFT code relaxed each charge at fixed volume and spin, first in r²SCAN (500 eV) from distorted starts and from the neighbouring charges' structures, and then in HSE06 (450 eV) from the best of those, at Γ. Spin–orbit coupling and zero-point motion are left out. Charged cells have Kumagai and Oba's correction, and vertical levels that of Gake et al., both in our own code, with the film's dielectric constants from perturbation theory in r²SCAN, at Γ in one to three of its cells.", "known_error": "In our tests, mostly on vacancies, H and main-group guests in oxides and nitrides, a site's thermodynamic level in HSE06 moved by 0.05 eV in VASP at the same structures (root mean square), by 0.2 in a cell four times as large, and by 0.2 with 60% more starts, which moved a mean of six sites by 0.1. Most hardly moved, and a few by 1 eV or more. Those starts moved HSE06's vertical levels by 0.4 eV, and formation energies in both HSE06 and r²SCAN by 0.2, apart from two sites in Si₃N₄. Where we compared them, HSE06's gaps of such cells lay from about 1.5 eV under measured ones (SiO₂ and AlN) to about 1 over (Nb₂O₅), so whether a level near an edge is in a real film's gap isn't settled.", "check_against_measurements": "In HSE06, eleven vertical levels in amorphous oxides were 0.9 eV from measured absorption, photoemission and detrapping energies (root mean square), which misses our bar of 0.6, though an absorption also has the attraction that these leave out. The error in a change was 1.2 eV, against 2.1 for predicting none. HSE06's thermodynamic levels in two silicate glasses failed against redox potentials in melts: under 80% of pairs were in order, and changes were worse than predicting none. A melt compensates each charge and these cells don't, and the errors follow the defect's charge, by about 1 eV for each unit.", "definitions": "A level is the Fermi level at which two relaxed charges are equal in energy, whatever barrier lies between them. A vertical level keeps the atoms of its first charge, and has no attraction between electron and hole. Each method's edges are its own highest filled and lowest empty levels of the same cell with nothing added. They can be tail states, and they and the film's own traps can lie on the miscoordinated atoms that a fast quench leaves. U is the level at which a charge gains an electron less that at which it loses one. It is given only at sites where every carrier is on or beside the defect, so its mean needn't be the difference of the mean levels. A carrier counts as spread if under about half of it lies in a sphere of 15 atoms' volume. So small a cell can't hold a shallow, hydrogen-like state. A state with no unpaired electron is spin-restricted. Each method has its own state of each charge, which is the lowest that it found, except that one with a spread carrier has to be 0.7 eV lower to count, and one with a carrier trapped elsewhere 0.5 eV. Charges that weren't tried can be lower, as the film itself can trap further carriers. A bond is any contact within 0.45 Å of the covalent radii's sum that no third atom bridges at over 80°. Formation energies have the Fermi level at the method's own valence edge, and exchange atoms with Cl₂ molecules and O₂ molecules. They leave out what the glass itself gained, where undoing the defect shows a gain. An atom's spin or share is that in its Voronoi cell.", "charges_tried": ["+1", "0", "−1"], "site": "4 of 6", "place_angstrom": [10.63, 3.26, 0.09], "bonds_of_the_O_that_was_there_in_r2scan": "Ta at 2.04, Ta at 2.08, Ta at 2.13 Å", "the_host_cells_atoms_by_number_of_bonds_in_r2scan": {"O": {"2": 60, "3": 15}, "Ta": {"4": 1, "5": 14, "6": 14, "7": 1}}, "structure_before_relaxing_made_from_the_r2scan_host": {"lattice_angstrom": [[11.385, -0.149, 0.019], [-0.15, 11.592, -0.033], [0.018, -0.032, 11.585]], "positions_angstrom": {"O1": [10.08, 2.67, 7.03], "O2": [6.6, 0.81, 3.03], "O3": [1.36, 6.99, 7.25], "O4": [3.78, 0.42, 7.86], "O5": [0.48, 7.33, 9.8], "O6": [8.26, 4.22, 11.68], "O7": [0.49, 2.14, 9.58], "O8": [6.89, 9.37, 9.47], "O9": [7.6, 3.61, 7.08], "O10": [2.51, 10.36, 0.51], "O11": [4.69, 9.65, 7.81], "O12": [7.02, 8.35, 1.96], "O13": [11.04, 9.82, 5.12], "O14": [7.84, -1.3, 3.63], "O15": [6.18, 9.3, 5.57], "O16": [6.3, 3.47, 1.63], "O17": [4.39, 12.11, 4.33], "O18": [3.3, 6.65, 11.03], "O19": [7.62, 5.57, 5.23], "O20": [2.9, 8.93, 9.8], "O21": [3.16, 3.26, 3.51], "O22": [10.96, 4.2, 2.57], "O23": [5.86, 11.61, 6.14], "O24": [5.0, 9.76, 3.15], "O25": [5.49, 5.91, 6.39], "O26": [0.71, 3.21, 4.6], "O27": [2.99, 5.38, 8.45], "O28": [10.39, 6.23, 0.28], "O29": [1.05, 8.03, 0.74], "O30": [7.23, 1.32, 10.94], "O31": [9.91, 0.61, 10.91], "O32": [1.83, 5.92, 3.08], "O33": [3.13, 7.97, 2.15], "O34": [2.7, 1.44, 5.53], "O35": [10.83, 11.57, 8.2], "O36": [8.93, 3.02, 9.53], "O37": [5.44, 6.15, 1.56], "O38": [9.92, 4.56, 5.12], "O39": [10.57, 9.06, 7.38], "O40": [4.81, 8.71, 12.05], "O41": [4.74, -0.13, -0.85], "O42": [8.76, 2.34, 4.22], "O43": [1.4, 4.73, 10.34], "O44": [5.26, 4.44, 10.68], "O45": [5.44, 7.28, 4.06], "O46": [7.19, 8.03, 7.38], "O47": [10.53, 6.99, 5.65], "O48": [8.61, 5.39, 2.57], "O49": [8.7, 2.24, 1.59], "O50": [7.46, 10.57, 0.38], "O51": [1.69, 3.47, 1.33], "O52": [5.51, 6.9, 9.08], "O53": [4.97, 2.94, 6.67], "O54": [10.93, 4.89, 8.23], "O55": [8.29, 5.77, 8.56], "O56": [1.56, 8.15, 4.63], "O57": [6.59, 11.63, 8.61], "O58": [1.82, 9.71, 7.11], "O59": [1.99, 11.42, 9.68], "O60": [3.05, 2.33, 10.8], "O61": [9.18, 7.98, 10.01], "O62": [1.12, 0.97, 0.16], "O63": [9.67, 8.7, 1.1], "O64": [7.14, 6.5, 11.04], "O65": [0.72, 9.73, 2.76], "O66": [3.63, 1.03, 1.75], "O67": [6.24, 3.42, 4.28], "O68": [1.26, 0.86, 3.19], "O69": [10.63, 0.6, 5.22], "O70": [8.32, 10.63, 6.8], "O71": [10.82, 6.96, 3.08], "O72": [11.19, 9.85, 10.6], "O73": [8.25, 7.74, 4.51], "O74": [9.77, 11.05, 2.4], "Ta75": [10.14, 10.75, 6.67], "Ta76": [4.39, 1.2, 6.33], "Ta77": [9.17, 4.08, 8.09], "Ta78": [6.02, 10.81, 4.24], "Ta79": [3.07, 0.58, 0.01], "Ta80": [1.41, 4.15, 3.03], "Ta81": [7.3, 2.46, 2.95], "Ta82": [11.18, 10.98, 3.55], "Ta83": [1.27, 3.03, 11.06], "Ta84": [6.26, 4.25, 5.96], "Ta85": [4.24, 5.78, 9.75], "Ta86": [8.92, 2.14, 11.29], "Ta87": [6.42, 4.98, 0.48], "Ta88": [9.8, 4.78, 1.17], "Ta89": [3.02, 1.44, 3.56], "Ta90": [6.43, 11.18, 10.41], "Ta91": [1.08, 5.91, 8.8], "Ta92": [5.16, 7.96, 2.25], "Ta93": [10.33, 2.7, 5.2], "Ta94": [8.29, 9.75, 1.81], "Ta95": [1.19, 7.81, 2.8], "Ta96": [0.49, 8.29, 6.22], "Ta97": [10.72, 8.1, 11.14], "Ta98": [2.96, 10.22, 8.42], "Ta99": [6.54, 9.98, 7.49], "Ta100": [7.51, 7.32, 9.38], "Ta101": [2.94, 8.55, 11.71], "Ta102": [0.22, 0.26, 10.04], "Ta103": [6.63, 7.31, 5.51], "Ta104": [9.4, 6.22, 4.26], "Cl105": [10.63, 3.26, 0.09]}}, "gap_in_hse06_ev": 5.05, "gap_in_r2scan_ev": 3.94, "levels": [{"charges": "+1/0", "above_valence_edge_in_hse06_ev": 4.66, "below_conduction_edge_in_hse06_ev": 0.39, "above_valence_edge_in_r2scan_ev": 3.75, "notes_on_hse06": ["Here a carrier lies mainly on the film's atoms beyond the defect's first neighbours at charge 0, in a trap that the film has anyway or that the defect made."]}, {"charges": "0/−1", "above_valence_edge_in_hse06_ev": 4.68, "below_conduction_edge_in_hse06_ev": 0.37, "above_valence_edge_in_r2scan_ev": 3.99, "notes_on_hse06": ["Here a carrier lies mainly on the film's atoms beyond the defect's first neighbours at charge 0, in a trap that the film has anyway or that the defect made."]}], "vertical_levels": [{"from_charge": "−1", "to_charge": "0", "above_valence_edge_in_hse06_ev": 3.45, "below_conduction_edge_in_hse06_ev": 1.6}], "states_in_hse06": [{"charge": "+1", "unpaired_electrons": 0, "lowest_of_the_charges_tried_at_fermi_levels": "below 4.66 eV", "formation_energy_in_hse06_ev": -0.45, "formation_energy_in_r2scan_ev": 0.26, "correction_included_in_hse06_ev": 0.13, "bonds_of_the_added_Cl": "Ta at 2.49, Ta at 2.59, Ta at 2.60 Å", "unpaired_electrons_tried_in_either_method": [0], "starts": {"HSE06": 1, "r²SCAN": 7}, "largest_force_ev_per_angstrom": 0.013, "relaxed_positions_of_atoms_that_moved_over_0.15_angstrom": {"O3": [1.06, 6.94, 7.21], "O5": [0.5, 7.2, 9.91], "O7": [0.91, 2.1, 9.46], "O21": [3.11, 3.24, 3.33], "O22": [10.97, 4.18, 2.28], "O26": [0.66, 3.15, 4.31], "O27": [3.05, 5.96, 8.19], "O28": [10.18, 6.43, 0.35], "O31": [10.03, 0.82, 10.9], "O34": [2.75, 1.59, 5.54], "O36": [8.72, 2.95, 9.44], "O38": [10.01, 4.63, 5.02], "O39": [10.6, 9.21, 7.43], "O41": [4.76, -0.37, -0.82], "O43": [2.13, 4.58, 9.91], "O47": [10.39, 7.17, 5.68], "O48": [8.5, 5.47, 2.65], "O51": [1.88, 3.68, 1.04], "O54": [10.99, 4.77, 8.36], "O60": [3.54, 2.09, 10.77], "O62": [1.33, 1.11, 0.13], "O66": [3.69, 0.91, 1.83], "Ta79": [3.16, 0.38, 0.13], "Ta80": [1.41, 4.15, 2.8], "Ta83": [1.91, 2.95, 10.83], "Ta86": [8.75, 2.13, 11.24], "Ta88": [9.62, 4.99, 1.25], "Ta90": [6.43, 11.03, 10.4], "Cl105": [10.85, 3.67, -0.47]}}, {"charge": "0", "unpaired_electrons": 1, "carriers": "some trapped elsewhere in the film", "lowest_of_the_charges_tried_at_fermi_levels": "above 4.66 eV and below 4.68 eV", "formation_energy_in_hse06_ev": 4.21, "formation_energy_in_r2scan_ev": 4.01, "bonds_of_the_added_Cl": "Ta at 2.50, Ta at 2.55, Ta at 2.58 Å", "atoms_with_most_spin": [{"atom": "Ta86", "spin": 0.39, "from_the_added_atom_angstrom": 2.6, "bonds": "O at 1.89, O at 1.90, O at 1.96, O at 1.96, O at 2.23, Cl at 2.55 Å"}, {"atom": "Ta90", "spin": 0.14, "from_the_added_atom_angstrom": 6.0, "bonds": "O at 1.85, O at 1.88, O at 1.89, O at 1.98, O at 2.08 Å"}], "other_minima": [{"uncorrected_energy_over_this_in_hse06_ev": 0.2, "unpaired_electrons": 1}], "unpaired_electrons_tried_in_either_method": [1], "starts": {"HSE06": 3, "r²SCAN": 9}, "largest_force_ev_per_angstrom": 0.021, "relaxed_positions_of_atoms_that_moved_over_0.15_angstrom": {"O3": [1.11, 7.03, 7.32], "O5": [0.47, 7.1, 9.97], "O7": [0.88, 2.06, 9.49], "O10": [2.44, 10.24, 0.59], "O21": [3.12, 3.22, 3.37], "O22": [10.98, 4.2, 2.31], "O26": [0.66, 3.15, 4.34], "O27": [3.02, 5.8, 8.15], "O28": [10.13, 6.37, 0.44], "O30": [7.16, 1.19, 11.05], "O31": [10.0, 0.79, 10.89], "O36": [8.7, 2.94, 9.44], "O41": [4.74, -0.37, -0.83], "O43": [2.09, 4.56, 9.96], "O44": [5.19, 4.45, 10.54], "O47": [10.42, 7.13, 5.74], "O48": [8.5, 5.44, 2.71], "O49": [8.81, 2.61, 1.57], "O51": [1.86, 3.61, 1.09], "O54": [10.99, 4.75, 8.29], "O60": [3.51, 2.07, 10.79], "O62": [1.3, 1.06, 0.14], "O66": [3.68, 0.88, 1.81], "Ta79": [3.15, 0.35, 0.1], "Ta80": [1.4, 4.14, 2.83], "Ta83": [1.87, 2.91, 10.85], "Ta85": [4.16, 5.82, 9.61], "Ta86": [8.77, 2.18, 11.24], "Ta87": [6.3, 4.98, 0.36], "Ta88": [9.56, 4.9, 1.29], "Cl105": [10.83, 3.68, -0.49]}}, {"charge": "−1", "unpaired_electrons": 0, "carriers": "on or beside the defect", "lowest_of_the_charges_tried_at_fermi_levels": "above 4.68 eV", "formation_energy_in_hse06_ev": 8.89, "formation_energy_in_r2scan_ev": 7.99, "correction_included_in_hse06_ev": -0.05, "bonds_of_the_added_Cl": "Ta at 2.46, Ta at 2.50, Ta at 2.64, Ta at 3.15 Å", "other_minima": [{"uncorrected_energy_over_this_in_hse06_ev": 0.16, "unpaired_electrons": 2, "carriers": "some away from the defect"}], "unpaired_electrons_tried_in_either_method": [0, 2], "starts": {"HSE06": 2, "r²SCAN": 13}, "largest_force_ev_per_angstrom": 0.043, "relaxed_positions_of_atoms_that_moved_over_0.15_angstrom": {"O2": [6.53, 0.94, 3.15], "O3": [1.05, 7.06, 7.35], "O5": [0.49, 7.01, 9.98], "O6": [8.06, 4.26, 11.5], "O7": [0.97, 1.98, 9.48], "O10": [2.49, 10.22, 0.59], "O17": [4.3, 12.03, 4.42], "O21": [3.12, 3.21, 3.27], "O22": [10.96, 3.88, 2.21], "O26": [0.69, 3.09, 4.3], "O27": [3.03, 5.94, 8.11], "O28": [10.06, 6.3, 0.41], "O31": [10.22, 0.86, 11.07], "O32": [1.73, 5.81, 3.0], "O34": [2.76, 1.65, 5.55], "O35": [10.79, 11.6, 8.36], "O36": [8.78, 2.92, 9.34], "O38": [10.06, 4.6, 5.0], "O41": [4.9, -0.33, -0.7], "O43": [2.25, 4.48, 9.79], "O44": [5.17, 4.46, 10.5], "O47": [10.37, 7.09, 5.68], "O48": [8.54, 5.26, 2.71], "O49": [8.58, 2.43, 1.57], "O50": [7.6, 10.52, 0.34], "O51": [1.88, 3.63, 0.97], "O54": [11.0, 4.78, 8.11], "O59": [2.1, 11.27, 9.77], "O60": [3.61, 2.02, 10.77], "O62": [1.41, 1.04, 0.16], "O66": [3.72, 0.86, 1.88], "O67": [6.18, 3.6, 4.24], "Ta79": [3.25, 0.34, 0.16], "Ta80": [1.4, 4.06, 2.73], "Ta83": [1.97, 2.86, 10.75], "Ta85": [4.14, 5.84, 9.58], "Ta86": [9.04, 2.33, 11.2], "Ta87": [6.27, 4.96, 0.34], "Ta88": [9.57, 4.61, 1.16], "Ta96": [0.35, 8.33, 6.23], "Ta97": [10.65, 7.91, 11.23], "Ta101": [2.91, 8.39, 11.72], "Ta102": [0.32, 0.16, 10.16], "Cl105": [10.97, 3.9, -0.73]}}]}